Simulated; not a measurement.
{"formula": "Zn2TeSe", "space_group": "P3m1", "property": "point defect", "of": {"defect": "Se on Zn's site", "site": ["Zn", "1b", "1/3", "2/3", 0.4679]}, "method": {"name": "r²SCAN+rVV10 supercell at one k-point, searched from several starting structures in PBEsol, corrected for its size, and set against HSE06's band edges", "program": "VASP 6.6.1, with our DFT code for the band edges and the permittivity, and pydefect 0.10.1 for the correction"}, "notes": ["Charges from +4 to −2 were calculated, in a supercell of 48 atoms whose images lie 10.7 Å apart. There, at one mean-value k-point, away from Γ, VASP relaxed 31 defect structures with PBEsol, and then, with r²SCAN+rVV10, the best at each charge that the defect held. A relaxation stops, often at its first step in the second functional, once it is predicted to gain under 4 meV more in the first or 8 meV in the second, and that gain is counted. One that runs out of steps may have up to 50 meV left. The size correction (after Kumagai and Oba) uses a static permittivity of 9.7 to 10.1 by axis. Of two sites it is on the one that is lowest at a charge of +4, by 0.71 eV in PBEsol. Its other charges were started only there, and on another site its levels may differ.", "The remaining notes are on the crystal's structure and ground state.", "Without spin–orbit coupling, a narrow gap in r²SCAN+rVV10 of a compound of Sb, Te, Hg or Tl can be too wide as well as too narrow.", "With spin–orbit coupling a gap in r²SCAN+rVV10 is usually too narrow, so it needn't be nearer the real one than the gap without."], "caution": "Some of these results are doubtful; see the notes after them.", "values": {"host_band_gap_eV": 1.5, "stable_charges": [2, 1, 0, -2], "further_charges_may_be_stable": true, "transition_levels": [{"charges": "+2/+1", "above_valence_band_eV": 0.04, "below_conduction_band_eV": 1.46}, {"charges": "+1/0", "above_valence_band_eV": 0.3, "below_conduction_band_eV": 1.2}, {"charges": "0/-2", "above_valence_band_eV": 0.99, "below_conduction_band_eV": 0.51}], "formation_energy_with_fermi_level_at_valence_band_top_eV": {"+2": 2.12, "+1": 2.17, "0": 2.46, "-1": 3.55, "-2": 4.45}, "formation_energy_with_fermi_level_in_mid_gap_eV": 2.46, "growth_for_these_energies": {"favours_the_defect": "most", "chemical_potentials_from_elements_at_0_K_eV": {"Se": -0.59, "Zn": -1.07}, "in_equilibrium_with": ["the phases into which the crystal would decompose, in its place", "elemental Te", "solid ZnSe from the Materials Project", "solid ZnTe from the Materials Project"]}, "opposite_growth": {"chemical_potentials_from_elements_at_0_K_eV": {"Se": -1.66, "Zn": 0.0}, "in_equilibrium_with": ["the phases into which the crystal would decompose, in its place", "elemental Zn", "solid ZnSe from the Materials Project"], "adds_to_formation_energy_eV": 2.14}, "unpaired_electrons": {"+2": 0, "+1": 1, "0": 0, "-2": 0}, "capture_of_a_carrier": {"charge_before": -2, "captures": "hole", "zero_phonon_line_eV": 0.9, "relaxation_energy_eV": 0.16, "mean_phonon_energy_meV": 19, "huang_rhys_factor": 8.8, "classical_barrier_to_nonradiative_capture_eV": 0.84, "emission_peak_if_radiative_eV": 0.74, "emission_width_at_300_K_eV": 0.22}}, "structure": {"cell": {"a": 4.139, "c": 6.809}, "sites": [["Zn", "1a", 0, 0, 0], ["Zn", "1b", "1/3", "2/3", 0.4679], ["Te", "1a", 0, 0, 0.613], ["Se", "1b", "1/3", "2/3", 0.1092]], "relaxed_in": "r²SCAN+rVV10", "starting_structure": "a calculated one from the Alexandria database"}, "ground_state": {"method": "r²SCAN+rVV10", "program": "our DFT code", "energy_above_hull_meV_per_atom": 36, "magnetic_order": "none"}, "notes_on_the_results": {"notes": ["Aligned by the mean electrostatic potential, HSE06's valence-band top lies 0.26 eV below r²SCAN+rVV10's, and its conduction-band bottom 0.26 eV above r²SCAN+rVV10's, whose gap is 0.99 eV with the supercell's settings. These values leave out spin–orbit coupling, which narrows the ground state's gap by 0.26 eV. Unless it is said below, a deep level stays put while those edges move, so its depth changes by that edge's shift.", "The level (0/−2) takes more than one electron at once, but there the charge −1 lies 0.09 eV higher, so near that a negative U isn't shown.", "At a charge of +2, it has 3 Te at 2.65 to 2.71 Å and 1 Se at 2.81 Å, where Zn had 1 Se at 2.44 Å and 3 Te at 2.59 Å. At a charge of +1, with one unpaired electron and 47% of the atoms' spin on two Se, it has 3 Te at 2.63 to 2.69 Å and 1 Se at 3.14 Å, where Zn had 1 Se at 2.44 Å and 3 Te at 2.59 Å, and lies 0.6 Å off the site. At a charge of 0, it has 2 Te at 2.64 Å and 1 Se at 2.65 Å, where Zn had 1 Se at 2.44 Å and 3 Te at 2.59 Å (of which 1 Te is now 3.39 Å away), and lies 1.0 Å off the site. At a charge of −2, it has 1 Zn at 2.37 Å and 1 Se at 2.39 Å, where Zn had 1 Se at 2.44 Å and 3 Te at 2.59 Å (of which 3 Te are now 2.93 to 3.56 Å away), and lies 1.6 Å off the site, and one Se atom has moved 1.0 Å away from the defect's site.", "These energies put the crystal 36 meV per atom above its competing phases of other formulas, so it is taken as level with them, which narrows the chemical potentials' range or fixes them.", "At a charge of −2 the defect can capture a hole from the valence-band top, which frees 0.90 eV. The atoms then move, by 3.2 amu^½ Å in mass-weighted distance, and give 0.16 eV to phonons, so the emission peaks at 0.74 eV. Of that relaxation, 0.07 eV is the correction for the cell's size, mostly for the ions' polarisation beyond it. The motion and its forces are only those within the cell. By the forces that set off that motion, the phonons' mean energy is 19 meV, and so the Huang–Rhys factor is 8.8. That makes the band 0.13 eV wide at half its height in the cold, and 0.22 eV at 300 K. The two states' parabolas cross 0.84 eV up, which is the classical barrier to capture without light. Any error in HSE06's gap passes into these energies. This capture is at the level (−1/−2), 0.90 eV above the valence-band top and 0.60 eV below the conduction-band bottom. That isn't among the levels above, since the state at a charge of −1 misses being stable by 0.09 eV where it comes nearest. In that state, with one unpaired electron and 58% of the atoms' spin on one Se and two Te, it has 1 Se at 2.41 Å, 1 Zn at 2.45 Å and 1 Te at 2.90 Å, where Zn had 1 Se at 2.44 Å and 3 Te at 2.59 Å (of which 2 Te are now 3.42 to 3.53 Å away), and lies 1.5 Å off the site, and one Se atom has moved 1.0 Å away from the defect's site. Stiff modes rule the phonons' mean energy, so the Huang–Rhys factor is a lower bound. In our tests in GaN, this method's emission peaks were 0.15 to 0.9 eV too low.", "That near the valence-band top, and at so high a charge, (+2/+1) may not lie in the gap at all, given the error of the correction for the cell's size.", "The level (+2/+1) lies inside r²SCAN's own valence band, and would leave the gap if it moved with that edge to HSE06's. Only the nearest neighbours are listed, so longer bonds may be left out.", "The remaining notes are on the crystal's structure and ground state.", "Another structure of this formula, one from Alexandria in space group I-42d, lies 22 meV per atom below the crystal."], "on_the_method": {"known_error": "This sort of defect wasn't checked systematically, but donors' levels deeper than 0.1 eV were 0.4 eV from measured ones on average, and anion vacancies' 0.6 eV; formation energies were 0.5 eV off for Schottky and Frenkel pairs, nearly all in halides, and a like calculation of neutral oxygen vacancies was 0.8 eV off."}}, "run_times": {"this_property": ["Our DFT code, r²SCAN single point, 2 runs (4 atoms): 5 s (144 k-points) and 7 s (450 k-points) on 4 vCPUs (AMD EPYC).", "Our DFT code, r²SCAN single point with band energies, 2 runs (4 atoms, 144 k-points): 5 s (bands at 4 k-points) and 9 s (bands at 82 k-points) on 4 vCPUs (AMD EPYC).", "Our DFT code, HSE06 single point (4 atoms, 196 k-points): 19 s on 16 vCPUs (AMD EPYC).", "Our DFT code, r²SCAN single point with band energies (4 atoms, 240 k-points, bands at 4 k-points): 5 s on 4 vCPUs (AMD EPYC).", "Our DFT code, r²SCAN DFPT Γ-point phonons, permittivity and Born charges with their ground state (4 atoms, 288 k-points, 972-point k-mesh for the density and further k-points of its own for the field's response): 25 s on 16 vCPUs (AMD EPYC).", "pydefect, finite-size charge corrections, 30 runs: 2 to 3 s each on 4 vCPUs (AMD EPYC), summing to 62 s.", "Its runs, timed or not, include those on the perfect crystal, and any on an element, but not those behind its hull of competing phases."]}}